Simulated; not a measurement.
{"formula": "Na2PSe2S", "space_group": "C2/m", "property": "band gap", "method": {"name": "HSE06, without phonons or spin–orbit coupling, but for the values that name the coupling", "program": "dft", "known_error": "In our tests on 150 semiconductors to which it gave 1 to 4 eV, HSE06 missed the measured gap by 0.3 eV on average, and was up to about 1 eV too narrow in ionic ones."}, "notes": ["HSE06's band edges were sought on its k-mesh, at points where the ground state's bands lie at or near their edges, and where its own levels pointed to a narrower gap. So a place that symmetry doesn't fix is usually taken from those bands, and is only rough.", "Coordinates of k are in the reciprocal axes of the conventional cell."], "structure": {"cell": {"a": 6.804, "b": 11.726, "c": 7.729, "beta": 108.3}, "sites": [["Na", "4g", 0, 0.16, 0], ["Na", "4h", 0, 0.3319, 0.5], ["P", "4i", 0.4479, 0, 0.8444], ["Se", "8j", 0.2364, 0.3455, 0.2376], ["S", "4i", 0.2933, 0, 0.2335]], "relaxed_in": "r²SCAN+rVV10", "starting_structure": "a calculated one, made by putting other elements into a structure from the Materials Project or the Crystallography Open Database and relaxing it with the learned potential PET-OMat"}, "values": {"band_gap_eV": 2.89, "gap_type": "indirect", "valence_top_at": "zone-boundary point k = (0, 1, 0)", "conduction_bottom_at": "zone-boundary point k = (0, 0, 0.5)", "least_direct_gap_eV": 3.25, "least_direct_gap_at": "near k = (0.31, 1, −0.02)", "band_gap_with_spin_orbit_eV": 2.87}, "ground_state": {"method": "r²SCAN+rVV10", "program": "dft", "energy_above_hull_meV_per_atom": 7, "band_gap_eV": 2.29, "magnetic_order": "none"}, "notes_on_the_results": {"notes": ["The gap with spin–orbit coupling is HSE06's, less the 0.02 eV that the coupling takes from the gap in r²SCAN on this structure."]}, "run_times": {"this_property": ["HSE06 single point with band energies (12 atoms, 36 k-points, bands at 6 k-points): 28 s on 16 vCPUs (Intel Xeon).", "r²SCAN single point (12 atoms, 32 k-points): 5 s on 4 vCPUs (AMD EPYC).", "r²SCAN single point (12 atoms, 180 k-points): 16 s on 16 vCPUs (Intel Xeon).", "r²SCAN single point with band energies (12 atoms, 32 k-points, bands at 76 k-points): 8 s on 16 vCPUs (Intel Xeon).", "r²SCAN single point with band energies, 2 runs (12 atoms, 32 k-points): 7 s (bands at 20 k-points) and 8 s (bands at 40 k-points) on 4 vCPUs (AMD EPYC).", "r²SCAN+SOC single point with band energies (12 atoms, 32 k-points, with a search for the band edges over many further k-points): 16 s on 16 vCPUs (Intel Xeon).", "Together these used 19 vCPU-minutes.", "Of these, the runs added for a study of the band edges with spin–orbit coupling (methods run: r²SCAN, r²SCAN+SOC) used 12 vCPU-minutes.", "A calculation may also rest on runs that weren't added for it."]}}